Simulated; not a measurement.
{"formula": "CsErZnSe3", "space_group": "Cmcm", "property": "relaxed structure and ground state", "method": {"name": "PBE0", "program": "our DFT code", "in_general": "The crystal is relaxed with density functional theory in our DFT code, a plane-wave PAW code, using PBE0, a hybrid functional with a quarter of exact exchange, with spin. DFT starts from a learned potential's guess (PET-MAD or PET-OMat) where that lies near the starting structure, and from the starting structure too where the guess goes far. A few collinear magnetic orders are tried wherever a moment survives, and the relaxation keeps the starting symmetry unless such an order lowers it. All this is at 0 K, for perfectly ordered crystals, without zero-point energy, spin–orbit coupling, a Hubbard U or long-range dispersion forces. Here r²SCAN relaxes each crystal first and searches its magnetic orders. PBE0 then relaxes it again on a coarser k-mesh, and its energy is corrected to the usual mesh by the change that r²SCAN shows between the two. In HSE06, where we tested it, that leaves an error of about 2 meV per atom in an insulator, and up to 20 in a metal. Where both functionals give a crystal no moments and a gap of over 0.15 eV, and r²SCAN shows that the coarser mesh displaces its structure, that is corrected in the same way.", "caveats": ["Holding 4f in the core can leave false steps in formation energy against La and Lu, which keep it in the valence. We haven't measured them in PBE0. A frozen 4f shell overstates the lanthanides' contraction. In our r²SCAN tests against measured cells, insulators' volumes were typically 2% too large with Pr or Nd and 1 to 2% too small with Dy to Tm, against 0.5% too large with Y, La or Lu.", "Our PAW files hold the 4f electrons of Er in the core, as those of a trivalent ion, so its 4f moments and levels are left out unless a method treats that shell by name."]}, "notes": ["Er is calculated as trivalent, with its 4f electrons held in the core, so their moment and levels are left out. Its PAW file is pslibrary's, regenerated by Quantum ESPRESSO 7.5's atomic code with an added f projector that was set by agreement with VASP.", "Holding 4f in the core can leave false steps in formation energy against La and Lu, which keep it in the valence. We haven't measured them in PBE0. A frozen 4f shell overstates the lanthanides' contraction. In our r²SCAN tests against measured cells, insulators' volumes were typically 2% too large with Pr or Nd and 1 to 2% too small with Dy to Tm, against 0.5% too large with Y, La or Lu."], "values": {"volume_Å3_per_atom": 30.35, "density_g_per_cm3": 5.49, "band_gap_eV": 3.82, "least_direct_gap_eV": 3.82, "magnetic_order_without_4f_moments": "none"}, "structure": {"cell": {"a": 4.139, "b": 16.142, "c": 10.9}, "sites": [["Cs", "4c", 0, 0.2567, 0.25], ["Er", "4a", 0, 0, 0], ["Zn", "4c", 0, 0.5376, 0.25], ["Se", "4c", 0, 0.9452, 0.25], ["Se", "8f", 0, 0.3854, 0.558]], "relaxed_in": "PBE0", "starting_structure": "a measured one from the Crystallography Open Database", "before_relaxation": {"space_group": "Cmcm", "cell": {"a": 4.117, "b": 15.816, "c": 10.857}, "sites": [["Cs", "4c", 0, 0.2589, 0.25], ["Er", "4a", 0, 0, 0], ["Zn", "4c", 0, 0.5405, 0.25], ["Se", "4c", 0, 0.9456, 0.25], ["Se", "8f", 0, 0.3819, 0.5566]]}}, "measured": ["Measured at 153 K: a = 4.117 Å, b = 15.816 Å and c = 10.857 Å (Mitchell et al., Inorganic Chemistry, 2002; COD 4317674). The relaxed volume is 3.0% larger. In the measured cell, the relaxed fractional coordinates put every atom within 0.06 Å of its measured place."], "notes_on_the_results": {"notes": ["Relaxed CsErZnSe₃: space group Cmcm, 12 atoms in the primitive cell, 30.35 Å³ per atom, 5.49 g/cm³", "Neighbours: Cs has 8 Se (2 at 3.68, 4 at 3.73 and 2 at 3.95 Å). Er has 6 Se (4 at 2.85 and 2 at 2.87 Å) [ErSe₆ octahedron, angles 87 to 93°]. Zn has 4 Se (2 at 2.43 and 2 at 2.55 Å) [ZnSe₄ tetrahedron, angles 107 to 119°]. Se1 has 2 Zn at 2.55 Å (108° apart), 2 Er at 2.87 Å and 2 Cs at 3.68 Å. Se2 has 1 Zn at 2.43 Å, 2 Er at 2.85 Å and 3 Cs (2 at 3.73 and 1 at 3.95 Å). The shortest Er–Zn distance is 3.48 Å.", "Formation energy: −1.632 eV per atom, from bcc Cs (space group Im-3m), hcp Er (space group P6_3/mmc), hcp Zn (space group P6_3/mmc) and trigonal Se (space group P3_121).", "Magnetism: no moments. Er's 4f moment is left out, since its 4f electrons are held in the core.", "r²SCAN had relaxed the crystal to 30.02 Å³ per atom.", "Band gap (PBE0): 3.82 eV, direct, at Γ. On this structure r²SCAN's gap is 2.69 eV, and direct."]}, "run_times": {"this_calculation": ["The learned potential PET-OMat, first guess at the structure, which DFT may not use (12 atoms): 10 s on 4 vCPUs (AMD EPYC).", "Our DFT code, r²SCAN single point, 4 runs (12 atoms): from 11 s (20 k-points) to 40 s (48 k-points, spin-polarised) on 4 vCPUs (Intel Xeon), summing to 96 s.", "Our DFT code, r²SCAN relaxation (12 atoms, 48 k-points, 5 steps): 34 s on 4 vCPUs (Intel Xeon).", "Our DFT code, PBE0 relaxation (12 atoms, 20 k-points, 5 steps): 4.5 min on 16 vCPUs (AMD EPYC).", "Our DFT code, r²SCAN single point with band energies (12 atoms, 48 k-points, bands at 49 k-points): 7 s on 16 vCPUs (AMD EPYC).", "Our DFT code, r²SCAN single point with band energies (12 atoms, 48 k-points, bands at 8 k-points): 18 s on 4 vCPUs (Intel Xeon).", "Our DFT code, PBE0 single point with band energies (12 atoms, 48 k-points, bands at 1 k-point): 2.6 min on 16 vCPUs (Intel Xeon).", "Together these used 2.1 vCPU-hours."]}}